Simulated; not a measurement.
{"formula": "Eu2H3Br", "space_group": "P-3m1", "property": "Mössbauer parameters", "of": {"nucleus": "151Eu"}, "method": {"name": "r²SCAN", "program": "dft", "known_error": "In our tests its isomer shifts missed 26 measured ones by 1.3 mm/s on average, of a range of 14."}, "notes": ["The parameters are for atoms at rest. Velocities are for the γ ray of 21.54 keV. The coupling is eQVzz, for the ground level's tabulated quadrupole moment Q of +903 mb (Stone, IAEA, INDC(NDS)-0833, 2021).", "The isomer shift is against EuF₃, from the density at the nucleus by a straight line that is fitted to the measured shifts of 26 sites. It spreads the shifts of Eu(II) about half as widely again as they are measured. For Eu(III) it has held only in oxides and a fluoride. Beside Cl and Br, r²SCAN left that ion partly divalent, and its shift 4 mm/s too low. We haven't compared this nucleus's calculated couplings with measured ones.", "Spin–orbit coupling is left out, which can move the gradients at and beside Eu. In our tests it moved some heavy elements' by next to nothing, and Bi's in Bi₂Se₃ by over half.", "The gradients are those of the magnetic state, whose order, uneven filling of the orbitals or slight distortion can give a site a gradient or an asymmetry that the structure's symmetry forbids.", "The remaining notes are on the crystal's structure and ground state.", "r²SCAN can make the volume of a compound of divalent Eu 5% too small.", "r²SCAN puts europium's filled 4f states too high, so the real gap may be much wider than r²SCAN's.", "r²SCAN can choose the wrong magnetic order, or give one to a crystal that really has none."], "caution": "The crystal's structure or ground state is in some doubt; see the notes after the results.", "values": {"sites": {"Eu": {"isomer_shift_mm_per_s": -11.6, "quadrupole_coupling_mm_per_s": 10.97, "Vzz_1e21_V_per_m2": 8.73, "asymmetry": 0, "Vzz_axis": "along c (towards a neighbouring H)"}}}, "structure": {"cell": {"a": 4.06, "c": 7.079}, "sites": [["Eu", "2d", "1/3", "2/3", 0.1902], ["H", "1a", 0, 0, 0], ["H", "2d", "1/3", "2/3", 0.8522], ["Br", "1b", 0, 0, 0.5]], "relaxed_in": "r²SCAN", "starting_structure": "a calculated one from the Materials Project"}, "ground_state": {"method": "r²SCAN", "program": "dft", "energy_above_hull_meV_per_atom": 0, "magnetic_order": "ferromagnetic", "kind_of_order_is_decided_in_this_method": false}, "notes_on_the_results": {"notes": ["No hyperfine field is given, since in our tests at Eu and Gd its contact part was 3 to 8 times the whole measured field.", "The remaining notes are on the crystal's structure and ground state.", "The magnetic order is undecided, since the lowest states are too close to rank with confidence.", "The gap depends on the order: in r²SCAN and on the same k-points, another state, with opposed spins and no net moment, has a gap that is 0.27 eV wider."]}, "run_times": {"this_property": ["r²SCAN single point with electric field gradients (6 atoms, 450 k-points, spin-polarised): 22 s on 4 vCPUs (AMD EPYC)."]}}